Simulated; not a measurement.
{"formula": "Sr4NiTaO8", "space_group": "Cmmm", "property": "band gap", "method": {"name": "HSE06, without phonons or spin–orbit coupling, but for the values that name the coupling", "program": "dft", "known_error": "In our tests on 44 magnetic insulators of 3d metals, HSE06 missed the measured gap, mostly an edge of absorption, by 0.7 eV on average, and was usually too wide."}, "notes": ["The least direct gap is taken within one spin.", "HSE06 can hold up moments and open a false gap in a compound that is really a metal, as many with one d electron or a mixed valence are.", "That is with the moments along c, and is only an estimate, since a magnet's band edges may be other states in the two methods.", "Coordinates of k are in the reciprocal axes of the conventional cell.", "The remaining notes are on the crystal's structure and ground state.", "r²SCAN+U can choose the wrong magnetic order, or give one to a crystal that really has none."], "caution": "The crystal's structure or ground state is in some doubt; see the notes after the results.", "values": {"band_gap_eV": 1.78, "gap_type": "indirect", "valence_top_at": "zone-boundary point k = (0, 0, 0.5)", "conduction_bottom_at": "Γ", "least_direct_gap_eV": 2.16, "least_direct_gap_at": "zone-boundary point k = (0, 0, 0.5)", "band_gap_with_spin_orbit_eV": 1.78, "sizes_of_the_largest_moments_within_atomic_spheres_μB": {"Ni": 1.02}}, "structure": {"cell": {"a": 5.574, "b": 12.463, "c": 5.556}, "sites": [["Sr", "4i", 0, 0.354, 0], ["Sr", "4j", 0, 0.1422, 0.5], ["Ni", "2a", 0, 0, 0], ["Ta", "2c", 0.5, 0, 0.5], ["O", "4i", 0, 0.1562, 0], ["O", "4j", 0, 0.3381, 0.5], ["O", "8o", 0.2524, 0, 0.2515]], "relaxed_in": "r²SCAN+U (U = 2.4 eV on Ni)", "starting_structure": "a calculated one, made by putting other elements into a structure from the Materials Project or the Crystallography Open Database and relaxing it with the learned potential PET-OMat"}, "ground_state": {"method": "r²SCAN+U", "program": "dft", "energy_above_hull_meV_per_atom": 0, "band_gap_eV": 0.35, "band_gap_with_spin_orbit_eV": 0.36, "magnetic_order": "ferromagnetic", "kind_of_order_is_decided_in_this_method": false}, "notes_on_the_results": {"notes": ["Both edges belong to the majority spin.", "Spin–orbit coupling doesn't change the gap in r²SCAN+U on this structure, and so is taken not to change HSE06's.", "The remaining notes are on the crystal's structure and ground state.", "The magnetic order is undecided, since the lowest states are too close to rank with confidence."]}, "run_times": {"this_property": ["HSE06 single point with band energies (14 atoms, 36 k-points, bands at 5 k-points, spin-polarised): 29 s on 16 vCPUs (AMD EPYC)."]}}